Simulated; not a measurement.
{"formula": "BaCuSnSe3", "space_group": "P2_1/m", "property": "band gap", "method": {"name": "HSE06, without phonons or spin–orbit coupling", "program": "dft", "known_error": "In our tests HSE06 closed several narrow gaps, of up to 0.3 eV, and an optical one of 0.75 eV. A zero can also be false where the real crystal has a lower symmetry."}, "notes": ["The calculation keeps the crystal's symmetry, so it could miss a gap that needs orbitals or charges to order, or atoms to pair."], "structure": {"cell": {"a": 8.817, "b": 4.172, "c": 9.008, "beta": 106.08}, "sites": [["Ba", "2e", 0.1882, 0.25, 0.2473], ["Cu", "2e", 0.0678, 0.25, 0.58], ["Sn", "2e", 0.6616, 0.25, 0.1447], ["Se", "2e", 0.1164, 0.25, 0.8638], ["Se", "2e", 0.5503, 0.25, 0.8177], ["Se", "2e", 0.7854, 0.25, 0.4656]], "relaxed_in": "r²SCAN+rVV10", "starting_structure": "a calculated one from the Alexandria database"}, "values": {"band_gap_eV": 0.0, "band_gap_with_spin_orbit_eV": null}, "ground_state": {"method": "r²SCAN+rVV10", "program": "dft", "energy_above_hull_meV_per_atom": 75, "band_gap_eV": 0.0, "band_gap_with_spin_orbit_eV": 0.0, "magnetic_order": "none"}, "notes_on_the_results": {"notes": ["HSE06 with spin–orbit coupling wasn't run, since so plain a metal would have no gap with it either."]}, "run_times": {"this_property": ["HSE06 single point with band energies (12 atoms, 48 k-points, bands at 11 k-points): 38 s on 16 vCPUs (AMD EPYC).", "HSE06 single point (12 atoms, 48 k-points): 19 s on 16 vCPUs (AMD EPYC).", "Together these used 15 vCPU-minutes."]}}